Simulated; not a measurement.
{"formula": "Na3Sr2WO6", "space_group": "C2/m", "property": "band gap", "method": {"name": "HSE06, without phonons or spin–orbit coupling", "program": "dft", "known_error": "In our one test on a magnet of a 4d or 5d metal HSE06's gap was about 2 eV wider than the measured one, and in 44 magnetic insulators of 3d metals it missed by 0.7 eV on average."}, "notes": ["Whether the gap is direct is judged in the zone of the magnetic cell, which is twice as large as the crystal's primitive cell and folds its bands.", "Spin–orbit coupling, which is left out, may change this gap.", "An atomic sphere holds only a third to three quarters of a 4d or 5d ion's spin.", "The remaining notes are on the crystal's structure and ground state.", "The gap in r²SCAN+U may be too narrow, but a U on Mo or W can also open a gap in a crystal that is really a metal.", "The magnetic orders were compared without spin–orbit coupling, which is strong on W, and can change which is lowest.", "r²SCAN+U can choose the wrong magnetic order, or give one to a crystal that really has none.", "A U can give moments to a compound with one d electron that really has none, as it does the metal SrVO₃, and VO₂, whose ions really pair."], "caution": "Some of these results are doubtful; see the notes after them.", "values": {"band_gap_eV": 1.8, "gap_type": "indirect", "least_direct_gap_eV": 1.86, "band_gap_with_spin_orbit_eV": null, "sizes_of_the_largest_moments_within_atomic_spheres_μB": {"W": 0.42}}, "structure": {"cell": {"a": 5.986, "b": 10.38, "c": 5.785, "beta": 109.94}, "sites": [["Na", "2a", 0, 0, 0], ["Na", "4g", 0, 0.3464, 0], ["Sr", "4h", 0, 0.1705, 0.5], ["W", "2d", 0, 0.5, 0.5], ["O", "4i", 0.2982, 0, 0.6993], ["O", "8j", 0.2145, 0.3604, 0.7216]], "relaxed_in": "r²SCAN+U (U = 3 eV on W)", "starting_structure": "a calculated one from the Alexandria database"}, "ground_state": {"method": "r²SCAN+U", "program": "dft", "energy_above_hull_meV_per_atom": 69, "band_gap_eV": 1.81, "band_gap_with_spin_orbit_eV": 1.78, "magnetic_order": "antiferromagnetic"}, "notes_on_the_results": {"notes": ["HSE06 can hold up moments and open a false gap in a compound of a 4d or 5d metal that is really a metal, as many ruthenates and molybdates are.", "HSE06 with spin–orbit coupling isn't set up here for magnets. The change that the coupling makes in r²SCAN+U would leave a gap of 1.76 eV, but what it does to this partly filled shell there needn't hold in HSE06.", "The remaining notes are on the crystal's structure and ground state.", "The lowest calculated mixture of competing phases rests on the fitted energy of W, with which that metal's compounds are usually off by 0.1 eV for each of its atoms, and seldom by over 0.3. Alloys and other metal-rich compounds of W are left out in r²SCAN+U, and one of them might lower the mixture."]}, "run_times": {"this_property": ["HSE06 single point with band energies, 2 runs (24 atoms, 24 k-points, bands at 3 k-points, spin-polarised): 78 s to 1.7 min each on 16 vCPUs (Intel Xeon).", "PBEsol+U single point, 2 runs (24 atoms, 12 k-points, spin-polarised): 9 to 12 s each on 4 vCPUs (Intel Xeon).", "PBEsol+U search for the lowest filling of the orbitals (24 atoms, 12 k-points, spin-polarised, light settings): 85 s on 4 vCPUs (Intel Xeon).", "Together these used 56 vCPU-minutes."]}}